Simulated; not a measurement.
{"property": "core-level binding energies and their shifts (XPS)", "surface": "bare TiN(100)", "species": "PhSH (benzenethiol), adsorbed whole. Its S is bonded to 1 Ti of the surface.", "structure_from": "r²SCAN+rVV10 in our DFT code relaxed it, after a search with a learned potential. It's the lowest structure found in which the adsorbate stays whole, and its reactions, which may lead lower, weren't searched for. In that functional it lies at -1.20 eV from the clean slab and the free adsorbate.", "series": ["Core levels after adsorption of H2S and the thiols, RSH, on bare TiN(100), changing the group R", "Core levels after adsorption of substituted benzenes on bare TiN(100), changing the substituent", "Core levels after adsorption of PhSH on the metals, nitrides and oxides that meet in selective deposition, changing the surface"], "slab": "The slab was cut from the bulk crystal, with 4 atomic layers. The lowest 2 are held at the bulk's places. Here its cell has 52 Ti, 52 N, S, 6 C and 6 H in all, on 1.16 nm², which makes 0.86 of the added species per nm².", "definition": "A binding energy is the energy that takes one electron out of that atom's core shell, with the other electrons relaxed and the nuclei held, as in the main line of an X-ray photoelectron spectrum (XPS). It counts from the Fermi level. For a shift from a gas, the clean face's work function is added. A shift is this line less the other, so that a positive one is a higher binding energy. Its initial-state part is the change in the depth of the shell's Kohn–Sham level without a hole, and its final-state part is the rest, which is negative where the hole is better screened. Satellites, multiplets and vibrations are left out.", "method": "Plane-wave PAW DFT in VASP 6.6.1, in r²SCAN, RPBE and PBEsol, all on that one structure, with a cutoff of 450 eV, real-space projectors, Gaussian smearing of 0.15 eV, a Γ-centred 3×3 mesh, and the Coulomb kernel cut off across the vacuum. The PAW files are Ti_sv, N_GW, S_GW, C and H. Each energy is the difference of two self-consistent total energies, with and without the hole (ΔSCF). The hole is spherical and has no spin, and the rest of the core is frozen. The runs have no spin. The electron goes to the Fermi level. Our own classical correction, for a charge and its mirror image with the calculated dipole, takes out the repulsion of the hole's periodic images. Charges are Bader's, from critic2, and count the hole's own. They're only a rough guide to a shift, since a hole makes its atom's basin swell, and the border between two atoms of one element moves easily. So a species' gain of Bader electrons overstates what the hole draws from the slab, most of all where its atom is bonded to the surface. A bond here is a distance within about 0.4 Å of the sum of two covalent radii.", "scale": "The calculation gives only differences, so each functional is made to match one measured line of each element, which no shift depends on: S 2p3/2 at 170.2 eV in H2S gas (as given by Jolly, 1980); C 1s at 290.84 eV in CH4 gas (as given by Wang and Chong, 2025); Ti 2p3/2 at 453.8 eV from the Fermi level in titanium (as given by the X-Ray Data Booklet); N 1s at 405.52 eV in NH3 gas (as given by Jana and Herbert, 2023).", "known_errors": "Our lab check was on faces of metals, clean and with atoms or small molecules. r²SCAN missed 19 measured shifts of the substrate's own top atoms by 0.07 eV on average, or 20% of their mean size (RPBE by 0.06 eV and PBEsol by 0.06 eV), and by 0.1 at most, and had the right sign in 15 of the 15 of 0.2 eV or more. It missed 34 binding energies by 0.20 eV on average, or 0.05% (RPBE by 0.26 eV and PBEsol by 0.27 eV), and by 0.7 at most. In a change of those from one species or surface to another it missed by 0.29 eV, or 23% of the changes' mean size. That met our own marks. It had no case like this one, with such a species on this sort of substrate, so these values' errors may be larger. The scale of Ti is set in a metallic crystal, and carries over to other materials less well. On such scales r²SCAN's binding energies of gases were off from measurements by -0.1 to +0.1 eV for Sn, -1.2 to -0.3 eV for Ti, -1.1 to -0.3 eV for Cr, +0.3 to +0.4 eV for Fe and +0.2 to +0.9 eV for Co (at most 0.3%), and no other element was tested. A distance between such a line and another element's has that error too, and shifts between like compounds should be surer. On the molecules by which we chose the PAW files, r²SCAN's shifts differed on average from those of all-electron PySCF, whose whole core relaxes, by 0.29 eV for S (6%; 6 molecules; 0.05 eV in the final-state part alone), 0.05 eV for C (1%; 10 molecules; 0.03 eV in the final-state part alone), 0.09 eV for Ti (3%; 3 molecules; 0.10 eV in the final-state part alone) and 0.04 eV for N (1%; 8 molecules; 0.02 eV in the final-state part alone). In tests on Al, Cu or Ru, a line moved by 0.02 eV on average and 0.07 at most with the holes twice as far apart, at the same coverage (6 holes, in PBEsol); by 0.01 eV on average and 0.02 at most with a finer k-mesh (6 holes, in PBEsol); by 0.04 eV on average and 0.14 at most with a cutoff of 600 eV and exact projectors (6 holes, in r²SCAN). At the top of a tall species the holes' distance moved one by 0.11 eV. No thicker slab of a metal was tested. No shift of a surface species from a free molecule was checked against measurements, and such a one also has the error of the face's vacuum level. The lines are for this coverage, and include the field of the species in the other cells. In three PBEsol tests outside metals, a quarter of the coverage moved a line by 0.14 to 0.37 eV, or 14 to 27% of the species' change to the vacuum level. A line also depends on its structure: bonds 0.02 Å shorter moved one molecule's Hf 4f by 0.22 eV.", "substrate": {"about": "Its own lines are of a hole in a supercell of 128 atoms of the bulk crystal, at the slab's calculated lattice. The scales' crystals have lattices of their own, so even a pure metal's line can differ a little from the one that sets its scale.", "binding_energy_eV": {"Ti 2p3/2": {"r²SCAN": 454.73, "RPBE": 454.75, "PBEsol": 454.76}, "N 1s": {"r²SCAN": 397.22, "RPBE": 397.22, "PBEsol": 397.43}}, "clean_face's_work_function_eV": {"r²SCAN": 2.71, "RPBE": 2.63, "PBEsol": 2.91}, "work_function_with_the_species_in_r²SCAN_eV": 2.47}, "lines": [{"line": "S 2p3/2", "atom": "S1", "which_is": "S in PhSH, bonded to H and C, and to Ti of the surface", "atoms_like_it_with_itself": 1, "bond_lengths_ang": {"H": [1.35], "C": [1.77], "surface Ti": [2.71]}, "height_over_the_clean_face's_outermost_heavy_atom_ang": 2.6, "binding_energy_eV": {"r²SCAN": 164.54, "RPBE": 164.43, "PBEsol": 164.45}, "shifts": [{"from": "free PhSH's S bonded to H and C", "eV": {"r²SCAN": -2.16, "RPBE": -2.3, "PBEsol": -2.08}, "initial-state_part_in_r²SCAN_eV": 0.8, "final-state_part_in_r²SCAN_eV": -2.96}], "in_r²SCAN": {"bader_charge_without_and_with_the_hole_e": [0.09, -0.18], "species'_gain_of_bader_electrons_with_the_hole": 0.93, "correction_for_the_hole's_images_already_included_eV": 0.0}}, {"line": "C 1s", "atom": "C2", "which_is": "C in PhSH, bonded to 2 C and S", "atoms_like_it_with_itself": 1, "bond_lengths_ang": {"C": [1.4, 1.4], "S": [1.77]}, "height_over_the_clean_face's_outermost_heavy_atom_ang": 2.8, "binding_energy_eV": {"r²SCAN": 285.72, "RPBE": 285.6, "PBEsol": 285.74}, "shifts": [{"from": "free PhSH's C bonded to 2 C and S", "eV": {"r²SCAN": -2.72, "RPBE": -2.79, "PBEsol": -2.6}, "initial-state_part_in_r²SCAN_eV": 0.51, "final-state_part_in_r²SCAN_eV": -3.23}], "in_r²SCAN": {"bader_charge_without_and_with_the_hole_e": [-0.3, -1.26], "species'_gain_of_bader_electrons_with_the_hole": 1.05, "correction_for_the_hole's_images_already_included_eV": 0.0}}, {"line": "C 1s", "atom": "C3", "which_is": "C in PhSH, bonded to H and 2 C", "atoms_like_it_with_itself": 5, "bond_lengths_ang": {"H": [1.08], "C": [1.39, 1.39]}, "height_over_the_clean_face's_outermost_heavy_atom_ang": 3.1, "binding_energy_eV": {"r²SCAN": 285.04, "RPBE": 284.94, "PBEsol": 285.04}, "shifts": [{"from": "free PhSH's C bonded to H and 2 C (the one at 290.37 eV in r²SCAN, 1.39 and 1.39 Å from its heavy neighbours)", "eV": {"r²SCAN": -2.62, "RPBE": -2.69, "PBEsol": -2.49}, "initial-state_part_in_r²SCAN_eV": 0.5, "final-state_part_in_r²SCAN_eV": -3.12}], "in_r²SCAN": {"bader_charge_without_and_with_the_hole_e": [-0.16, -1.31], "species'_gain_of_bader_electrons_with_the_hole": 1.03, "range_of_the_like_atoms'_initial-state_shifts_from_this_one_eV": [-0.16, 0.07], "correction_for_the_hole's_images_already_included_eV": 0.0}}, {"line": "Ti 2p3/2", "atom": "Ti4", "which_is": "surface Ti bonded to 5 N, and to S of the species", "atoms_like_it_with_itself": 1, "bond_lengths_ang": {"N": [2.06, 2.12, 2.13, 2.13, 2.13], "species S": [2.71]}, "height_over_the_clean_face's_outermost_heavy_atom_ang": -0.1, "binding_energy_eV": {"r²SCAN": 454.79, "RPBE": 454.8, "PBEsol": 454.8}, "shifts": [{"from": "the substrate's own line", "eV": {"r²SCAN": 0.07, "RPBE": 0.04, "PBEsol": 0.04}, "initial-state_part_in_r²SCAN_eV": 0.13, "final-state_part_in_r²SCAN_eV": -0.06}], "in_r²SCAN": {"bader_charge_without_and_with_the_hole_e": [1.81, 1.44], "correction_for_the_hole's_images_already_included_eV": 0.0}}], "agreement_of_the_functionals": {"shifts_whose_sign_they_agree_on": 3, "shifts_whose_sign_they_disagree_on": 0, "other_shifts_within_0.1_eV_of_zero_in_one_or_more": 1, "their_mean_span": "0.15 eV, or 8% of the shifts' mean size"}, "clean_face's_top_atoms'_binding_energies_in_r²SCAN_eV": ["Ti bonded to 5 N, 0.2 Å deep: 454.80", "Ti bonded to 6 N, 2.2 Å deep: 454.55"], "structure": {"about": "In Å, with z along the outward normal. The atoms with lines are numbered, and the rest of the species and the slab's nearest atoms follow.", "cell_ang": [[10.77, 0.0, 0.0], [0.0, 10.77, 0.0], [0.0, 0.0, 20.0]], "atoms": ["S1 0.00 0.00 0.00", "C2 -0.93 1.49 0.24", "C3 -1.11 3.88 0.50", "Ti4 0.11 -0.14 -2.71", "C -0.32 2.74 0.36", "C -2.50 3.78 0.53", "C -3.10 2.53 0.39", "C -2.33 1.38 0.24", "H 1.21 0.54 0.24", "H 0.76 2.82 0.34", "H -0.63 4.84 0.59", "H -3.10 4.67 0.64", "H -4.18 2.44 0.40", "H -2.80 0.41 0.16", "N 0.11 -0.14 -4.76", "N -0.30 1.94 -2.67", "N 0.53 -2.22 -2.61", "N 2.19 0.28 -2.61", "N -1.97 -0.56 -2.61", "Ti -1.95 -0.55 -4.76", "Ti -0.31 1.92 -4.77", "Ti 0.52 -2.20 -4.76", "Ti 2.17 0.27 -4.76", "Ti -2.39 1.53 -2.74", "Ti -1.55 -2.63 -2.76", "Ti 2.60 -1.80 -2.76", "Ti 1.77 2.35 -2.77", "N -2.79 3.59 -2.65", "Ti -0.72 4.00 -2.75", "N -4.45 1.10 -2.61", "Ti -4.86 3.17 -2.77", "N 1.36 4.42 -2.61", "Ti -4.03 -0.97 -2.77", "N -1.13 -4.69 -2.61", "Ti -3.20 -5.11 -2.77"]}, "run_times": ["the ground state of a slab in VASP, in PBEsol and then RPBE and then r²SCAN (117 atoms): 2,663 s on 16 vCPUs (AMD EPYC).", "a core hole of a slab in VASP, in PBEsol and then RPBE and then r²SCAN, 4 runs (117 atoms): 2,748 to 3,775 s each on 16 vCPUs (AMD EPYC, Intel Xeon)."]}